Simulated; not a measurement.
{"formula": "KLi2TiCl6", "space_group": "P-1", "property": "electric field gradients and quadrupole couplings", "method": {"name": "r²SCAN+U+rVV10 (U = 1.4 eV on Ti)", "program": "dft", "known_error": "In our tests on 74 crystals, none a known magnet or with a U, 83 quadrupole couplings lay typically 10% from the measured ones, but small ones can be far off, and in four salts with nearly degenerate d orbitals Fe's Mössbauer splittings were mostly 1.6 to 3 times too large."}, "notes": ["The gradients are for atoms at rest. Vzz is the tensor's principal value of largest size. A coupling is the size of eQVzz/h, for the isotope's tabulated quadrupole moment Q (Stone, IAEA, INDC(NDS)-0833, 2021). A site's number counts its element's sites in the structure's order.", "The gradients are those of the magnetic state, whose order, uneven filling of the orbitals or slight distortion can give a site a gradient or an asymmetry that the structure's symmetry forbids. Where it makes a site's atoms differ, the largest is given. An NQR line leaves out the hyperfine field of that order, which would split it.", "The remaining notes are on the crystal's structure and ground state.", "The crystal's structure is within 0.1 Å of space group R-3.", "In our tests on five chlorides and bromides, the gap in r²SCAN with a U was up to 1.5 eV too narrow.", "r²SCAN+U+rVV10 can choose the wrong magnetic order, or give one to a crystal that really has none.", "A U can give moments to a compound with one d electron that really has none, as it does the metal SrVO₃, and VO₂, whose ions really pair.", "With a U, an order of the d orbitals can distort a crystal far more than it really does."], "caution": "The crystal's structure or ground state is in some doubt; see the notes after the results.", "structure": {"cell": {"a": 6.247, "b": 6.259, "c": 8.135, "alpha": 67.6, "beta": 67.48, "gamma": 60.48}, "sites": [["K", "1a", 0, 0, 0], ["Li", "2i", 0.1696, 0.17, 0.4863], ["Ti", "1h", 0.5, 0.5, 0.5], ["Cl", "2i", 0.1162, 0.439, 0.6906], ["Cl", "2i", 0.242, 0.8845, 0.3102], ["Cl", "2i", 0.4365, 0.756, 0.6902]], "relaxed_in": "r²SCAN+U+rVV10 (U = 1.4 eV on Ti)", "starting_structure": "a calculated one from the Alexandria database"}, "values": {"sites": {"K": {"Vzz_1e21_V_per_m2": -1.56, "asymmetry": 0.06, "isotope": "39K", "quadrupole_coupling_size_MHz": 2.28, "highest_NQR_line_MHz": 1.14}, "Li": {"Vzz_1e21_V_per_m2": 0.011, "asymmetry": 0.09, "isotope": "7Li", "quadrupole_coupling_size_MHz": 0.01, "highest_NQR_line_MHz": 0.005}, "Ti": {"Vzz_1e21_V_per_m2": 9.01, "asymmetry": 0.11, "isotope": "49Ti", "quadrupole_coupling_size_MHz": 53.8, "highest_NQR_line_MHz": 11.5}, "Cl1": {"Vzz_1e21_V_per_m2": 6.09, "asymmetry": 0.11, "Vzz_axis": "towards a neighbouring Ti", "isotope": "35Cl", "quadrupole_coupling_size_MHz": 12.0, "highest_NQR_line_MHz": 6.03}, "Cl2": {"Vzz_1e21_V_per_m2": 6.0, "asymmetry": 0.32, "Vzz_axis": "towards a neighbouring Ti", "isotope": "35Cl", "quadrupole_coupling_size_MHz": 11.9, "highest_NQR_line_MHz": 6.03}, "Cl3": {"Vzz_1e21_V_per_m2": 6.15, "asymmetry": 0.26, "Vzz_axis": "towards a neighbouring Ti", "isotope": "35Cl", "quadrupole_coupling_size_MHz": 12.1, "highest_NQR_line_MHz": 6.14}}}, "ground_state": {"method": "r²SCAN+U+rVV10", "program": "dft", "energy_above_hull_meV_per_atom": 10, "magnetic_order": "ferromagnetic", "kind_of_order_is_decided_in_this_method": false}, "notes_on_the_results": {"notes": ["By Löwdin's projections, Cl1's p orbital along the axis of Vzz holds 1.79 electrons, and the two across it 1.91 each on average; Cl2's p orbital along the axis of Vzz holds 1.80 electrons, and the two across it 1.92 each on average; Cl3's p orbital along the axis of Vzz holds 1.79 electrons, and the two across it 1.91 each on average. These counts move charge from anions to cations, so they compare only between sites with like neighbours, and to about 0.03 electron. In our tests an imbalance of under 0.2 electron followed the gradient poorly.", "The remaining notes are on the crystal's structure and ground state.", "The crystal's relaxation began in space group R-3 with 10 atoms in the primitive cell, and didn't keep that symmetry.", "The magnetic order is undecided, since the lowest states are too close to rank with confidence.", "The gap depends on the order: in r²SCAN+U+rVV10 and on the same k-points, another state, with opposed spins and no net moment, has a gap that is 0.15 eV wider.", "The electrons with a U may settle in several states, and this is the lowest that a search found in this cell."]}, "run_times": {"this_property": ["r²SCAN+U+rVV10 single point with electric field gradients (10 atoms, 180 k-points, spin-polarised): 14 s on 16 vCPUs (AMD EPYC).", "r²SCAN+U+rVV10 single point (10 atoms, 180 k-points, spin-polarised): 62 s on 16 vCPUs (Intel Xeon).", "Together these used 20 vCPU-minutes."]}}